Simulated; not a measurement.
{"formula": "LiPd2Pb", "space_group": "Fm-3m", "property": "relaxed structure and formation energy", "method": {"name": "r²SCAN", "program": "our DFT code", "known_error": "On alloys and other crystals with few anions or none in our tests, it missed measured formation enthalpies by 0.05 eV per atom and volumes by 1.5% on average. Its competing phases and elements may have used one too. Put on one zero, their energies agreed within 0.13 meV per atom in nine of ten, but about one magnetic run in fifty ended in another state."}, "notes": ["A learned potential took the relaxation's first steps, and DFT finished it. No distortion of lower symmetry was looked for, except any that an order of spins or orbitals brings, so the crystal may be unstable against one.", "The values with spin–orbit coupling rest on a further run, with no atom moved. All the others leave it out. In our tests on six compounds, our DFT code and VASP differed by 0.01 eV per atom on average in the coupling's effect on the formation energy.", "The hull is built from a list of measured and predicted phases of these elements, in the same method. Most of those were relaxed by a learned potential and then loosely by DFT, which in a few left the potential's cell as it was.", "In our tests the cohesive energies of 22 transition metals missed by 0.4 eV per atom on average, and a compound carries its elements' errors in proportion.", "Without spin–orbit coupling, which lowers free atoms of Tl, Pb, Bi and Po, the cohesive energy is too high.", "The states at the Fermi level are averaged over about 0.1 eV.", "The formation energy is relative to bcc Li, fcc Pd (ferromagnetic in r²SCAN, unlike the real metal; the moments lower it by about 10 meV per atom) and fcc Pb.", "A real form can lie above another if it is made at high pressure or temperature. DFT can also misrank two forms, as r²SCAN puts rutile above anatase, and hcp Co above bcc."], "values": {"formation_energy_eV_per_atom": -0.429, "energy_above_hull_meV_per_atom": 7, "cohesive_energy_eV_per_atom": 3.58, "band_gap_eV": 0.0, "states_at_fermi_level_per_eV_per_atom": 0.4, "unenhanced_sommerfeld_coefficient_mJ_per_K2_per_mol_of_atoms": 0.94, "density_g_per_cm3": 10.66, "volume_Å3_per_atom": 16.63, "magnetic_order": "none", "formation_energy_with_spin_orbit_eV_per_atom": -0.413, "band_gap_with_spin_orbit_eV": 0.0, "states_at_fermi_level_with_spin_orbit_per_eV_per_atom": 0.41, "dimensions_of_bonding": 3, "is_polar": false, "nearest_neighbours_Å": {"Li–Pd": 2.78, "Pd–Pb": 2.78}, "neighbours": {"Li": "8 Pd at 2.78 Å and 6 Pb at 3.22 Å", "Pd": "4 Li at 2.78 Å, 4 Pb at 2.78 Å and 6 Pd at 3.22 Å", "Pb": "8 Pd at 2.78 Å and 6 Li at 3.22 Å"}, "lowest_mixture_of_other_formulas": [{"formula": "Li3Pd3Pb2", "space_group": "R3m", "share_of_atoms": 0.667, "formation_energy_eV_per_atom": -0.455, "structure_is_from": "Alexandria"}, {"formula": "Pd3Pb", "space_group": "Pm-3m", "share_of_atoms": 0.333, "formation_energy_eV_per_atom": -0.317, "structure_is_from": "the Materials Project"}], "energy_above_that_mixture_meV_per_atom": -20}, "measured": ["Measured at an unlisted temperature: a = 6.384 Å (Kistrup and Schuster, Zeitschrift für anorganische und allgemeine Chemie 410, 113, 1974; COD 1522019). The relaxed volume is 2.3% larger.", "Measured: volume 16.26 Å³/atom (diffraction)."], "structure": {"cell": {"a": 6.432}, "sites": [["Li", "4a", 0, 0, 0], ["Pd", "8c", 0.25, 0.25, 0.25], ["Pb", "4b", 0.5, 0.5, 0.5]], "relaxed_in": "r²SCAN", "before_relaxation": {"source": "a measured one from the Crystallography Open Database", "space_group": "Fm-3m", "cell": {"a": 6.384}, "sites": [["Li", "4a", 0, 0, 0], ["Pd", "8c", 0.25, 0.25, 0.25], ["Pb", "4b", 0.5, 0.5, 0.5]]}}, "notes_on_the_results": {"notes": ["The crystal lies 7 meV per atom above another structure of this formula, one from OQMD in space group I4/mmm. That structure has a formation energy of −0.436 eV per atom and 16.5 Å³ per atom, and is listed with 4 atoms in its primitive cell. On its own mesh of k-points, that structure's gap is zero in r²SCAN.", "The relaxed crystal is itself among the listed phases, one from the Materials Project, and the Materials Project or the COD lists a sample in its space group.", "No lower state came from starting with parallel spins."]}, "run_times": {"relaxation_and_ground_state": ["Our DFT code, r²SCAN single point, 4 runs (4 atoms): from 4 s (8×8×8 k-mesh, light settings) to 5 s (8×8×8 k-mesh, spin-polarised, light settings) on 4 vCPUs (AMD EPYC), summing to 19 s.", "Our DFT code, r²SCAN relaxation, 2 runs (4 atoms): 5 s (8×8×8 k-mesh, 5 steps) and 9 s (15×15×15 k-mesh, 4 steps) on 4 vCPUs (AMD EPYC).", "Our DFT code, r²SCAN single point with band energies (4 atoms, 9×9×9 k-mesh, bands at 132 k-points): 7 s on 4 vCPUs (AMD EPYC).", "Our DFT code, r²SCAN single point with density of states (4 atoms, 13×13×13 k-mesh): 8 s on 4 vCPUs (AMD EPYC).", "Our DFT code, r²SCAN+SOC single point with density of states (4 atoms, 13×13×13 k-mesh): 8 s on 16 vCPUs (AMD EPYC).", "Together these used 5.3 vCPU-minutes."]}}